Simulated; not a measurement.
{"formula": "Na2IrO3", "space_group": "C2/m", "property": "the optical frequencies, with the atoms that move in each", "method": {"name": "lattice dynamics at Γ, starting from the crystal as relaxed in vdW-DF3-opt2", "program": "VASP 6.6.1", "run_in": "vdW-DF3-opt2", "as_run": ["VASP calculated the vibrations at Γ from displacements in vdW-DF3-opt2, for the relaxed crystal, in its magnetic order."], "in_general": "The harmonic frequencies at the zone centre of the primitive cell are calculated in the ground state's own method and magnetic order, for a metal or an insulator. They leave out the longitudinal shift, anharmonicity and the rest of the zone, so they can't show that a crystal is stable. Against 15 or more crystals' measurements, r²SCAN's and HSE06's highest frequency was typically 2 or 3% off, more if soft. Our DFT code gives the force constants, or VASP the forces on displaced atoms, from which our own scripts take them. The scripts impose the crystal's symmetry and the acoustic sum rule, and find the modes.", "caveats": ["The ground state's runs didn't search the filling of the open d or f shell, so a state of lower energy, perhaps with a gap, may have been missed."]}, "notes": ["VASP calculated the vibrations at Γ from displacements in vdW-DF3-opt2, for the relaxed crystal, in its magnetic order."], "values": {"lowest_optical_vibration_at_Γ_in_cm⁻¹": 124, "highest_vibration_at_Γ_without_the_longitudinal_shift_in_cm⁻¹": 530}, "structure": {"cell": {"a": 5.484, "b": 9.461, "c": 5.556, "beta": 109.54}, "sites": [["Na", "2a", 0, 0, 0], ["Na", "2d", 0, 0.5, 0.5], ["Na", "4g", 0, 0.3407, 0], ["Ir", "4h", 0, 0.1668, 0.5], ["O", "4i", 0.2053, 0, 0.7088], ["O", "8j", 0.2463, 0.184, 0.294]], "relaxed_in": "vdW-DF3-opt2", "starting_structure": "a calculated one from the Materials Project"}, "notes_on_the_results": {"notes": ["Optical vibrations at Γ in cm⁻¹, each with the element that has the largest share of its kinetic energy: 124 (87% Na), 153 (76% Na), 153 (87% Na), 153 (84% Ir), 175 (88% Na), 186 (89% Ir), 192 (75% Ir), 197 (86% Na), 210 (86% Na), 222 (67% Na), 231 (67% Na), 246 (89% Na), 264 (87% Na), 265 (95% Na), 280 (90% Na), 359 (96% O), 361 (86% O), 368 (69% O), 383 (93% O), 386 (94% O), 390 (97% O), 403 (77% O), 417 (68% O), 420 (93% O), 423 (93% O), 446 (94% O), 468 (99% O), 469 (99% O), 473 (100% O), 474 (81% O), 503 (91% O), 504 (90% O), 530 (100% O).", "Each element's frequency in cm⁻¹, if one of its atoms moved in every primitive cell, all in step, with the other atoms held, as a root mean square over sites and directions: Na 234, Ir 202 and O 419. The root mean square of all the frequencies at Γ, with the three acoustic ones as zero, is 336 cm⁻¹."]}, "run_times": {"this_calculation": ["VASP, vdW-DF3-opt2 forces in one displaced cell for Γ phonons, 22 runs (12 atoms, 9×9×9 k-mesh, spin-polarised): 8.2 to 42 min each on 16 vCPUs, summing to 7.8 h."]}}